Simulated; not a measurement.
{"material": "ZnO with Cd on 8.33% of the cation sites, as a (0001) film at -2% biaxial strain", "wanted": "its permittivity, stiffness and piezoelectric constants", "series": ["ZnO with 4 X on cation sites, in a cell of 48 formula units, as a film at -2% strain: the element X changes", "ZnO with 4 Cd on cation sites, in a cell of 48 formula units, as a film: the strain changes", "ZnO with n Cd on cation sites, in a cell of 48 formula units, as a film at -2% strain: the number n changes"], "method": "Plane-wave PAW DFT in our DFT code, at 0 K, in a neutral periodic cell of 48 formula units, Zn44Cd4O48, with a smooth cutoff centred at 570 eV (510 in HSE06). Structures were searched with the learned potential PET-MAD, and relaxed on the forces of r²SCAN+rVV10. The cations are in one fixed quasi-random arrangement. The film is a bulk cell with no surfaces, whose plane is held at this strain from the same composition's stress-free wurtzite phase (positive is tensile). Its height is free. Values in r²SCAN, PBEsol and LDA are each relaxed again in that functional, on its own lattice. Gaps are between the last filled and the first empty level on four k-points that include Γ, after a search for lower electronic states, and HSE06's are on the r²SCAN+rVV10 structures. Optical permittivities and Born charges are by perturbation theory, on k-points that our DFT code refines. The ions' harmonic response, the stiffness and the Berry phases are by finite differences on a shifted 2×2×2 k-mesh.", "definitions": "Permittivities are relative and at fixed strain, stiffnesses are at fixed field, and piezoelectric constants are the proper ones. All are those of one domain, with no part from moving walls, hopping defects or a change of phase. Axis 3 is c, from a cation to the anion that it bonds along c, and the tensors are averaged about it. d33f = e33/C33 and e31f = e31 − e33·C13/C33 are a clamped film's, kt² = e33²/(e33² + ε₀·ε33·C33), and the sound speed is the longitudinal one at open circuit. Stiffnesses are the slopes of the stress in the strained state, and C13 is that of σ3. The effective polar frequency is that at which one vibration with all the Born charges' strength would give the ions' part of the permittivity. The shifts are means along axis 3, for a field or a strain along it, and linearity is tested only there. Coordinations are Hoppe's effective ones.", "known_errors": ["Mean errors of r²SCAN+rVV10 against measurements at room temperature, with marks that were set beforehand: undoped wurtzites' stiffness, 5% on 15 values (mark 10%); undoped wurtzites' piezoelectric constants, 17% on 6 values (mark 20%); undoped wurtzites' static permittivity, 8% on 5 values (mark 15%); d33 in wurtzite alloys other than AlScN, 57% on 4 values (mark 30%), which misses; their gain in d33, 37% on 6 changes with doping (mark 50%); wurtzites' optical permittivity, 12% on 11 values (mark 10%) and 37% on 5 changes with doping (mark 50%), which misses.", "For ZnO and its alloys alone, the sizes were off by these amounts: static permittivity +12 to +18% (2 values); constants e +9 to +43% (3 values); constants d +71 to +122% (2 values); stiffness −19 to +14% (5 values); optical permittivity +13 to +20% (7 values).", "Most alloys' measured values are films' or resonators', and laboratories differ by up to about half, so that error may not all be the method's. Strained films, GaN's piezoelectric constants and hosts other than AlN, GaN and ZnO weren't checked against measurements.", "Against denser k-meshes, in three alloys, the semilocal permittivities, stiffnesses and e33 moved by 0.2% at most, and the shears' e by under 2%.", "In 8 polar cells VASP, along our DFT code's patterns of shifts, differed on average by 12.6% in the ions' part of ε33, 1.2% in e33 and 0.3% in C33.", "In 12 nitride alloys, the standard deviation between two or three quasi-random arrangements was 0 to 8% in e33, 1 to 12% in d33f and 0 to 5% in ε33."], "doubts": ["Some of these results are doubtful; see the notes after them."], "phases": {"wurtzite": {"static_permittivity_33": {"r²SCAN+rVV10": 9.46, "r²SCAN": 9.57, "PBEsol": 11.02, "LDA": 10.26}, "static_permittivity_11": {"r²SCAN+rVV10": 8.81, "r²SCAN": 8.84, "PBEsol": 10.36, "LDA": 9.71}, "optical_permittivity_33": {"r²SCAN+rVV10": 4.74, "r²SCAN": 4.67, "PBEsol": 5.8, "LDA": 5.57}, "optical_permittivity_11": {"r²SCAN+rVV10": 4.57, "r²SCAN": 4.5, "PBEsol": 5.71, "LDA": 5.45}, "e33_C_per_m2": {"r²SCAN+rVV10": 1.12, "r²SCAN": 1.06, "PBEsol": 1.06, "LDA": 1.13}, "e31_C_per_m2": {"r²SCAN+rVV10": -0.81, "r²SCAN": -0.79, "PBEsol": -0.81, "LDA": -0.84}, "e15_C_per_m2": {"r²SCAN+rVV10": -0.63, "r²SCAN": -0.59, "PBEsol": -0.59, "LDA": -0.63}, "d33f_pm_per_V": {"r²SCAN+rVV10": 4.47, "r²SCAN": 4.29, "PBEsol": 4.33, "LDA": 4.22}, "e31f_C_per_m2": {"r²SCAN+rVV10": -1.38, "r²SCAN": -1.31, "PBEsol": -1.32, "LDA": -1.4}, "thickness_coupling_kt2_percent": {"r²SCAN+rVV10": 5.7, "r²SCAN": 5.1, "PBEsol": 4.5, "LDA": 5.0}, "C33_GPa": {"r²SCAN+rVV10": 252, "r²SCAN": 248, "PBEsol": 243, "LDA": 268}, "C11_GPa": {"r²SCAN+rVV10": 203, "r²SCAN": 203, "PBEsol": 196, "LDA": 212}, "C12_GPa": {"r²SCAN+rVV10": 136, "r²SCAN": 132, "PBEsol": 128, "LDA": 142}, "C13_GPa": {"r²SCAN+rVV10": 127, "r²SCAN": 121, "PBEsol": 118, "LDA": 133}, "C44_GPa": {"r²SCAN+rVV10": 29, "r²SCAN": 31, "PBEsol": 30, "LDA": 31}, "sound_speed_along_c_km_per_s": {"r²SCAN+rVV10": 6.66, "r²SCAN": 6.63, "PBEsol": 6.53, "LDA": 6.75}, "gap_eV": {"r²SCAN+rVV10": 1.01, "r²SCAN": 1.05, "PBEsol": 0.53, "LDA": 0.6, "HSE06": 2.32}, "lattice_constants_A": {"r²SCAN+rVV10": [3.191, 5.346], "r²SCAN": [3.202, 5.359], "PBEsol": [3.194, 5.36], "LDA": [3.153, 5.3]}, "what_explains_them_in_r²SCAN+rVV10": {"c_over_a": 1.675, "mean_u": 0.3694, "least_and_most_buckling_of_a_column_A": [0.61, 0.73], "volume_per_cation_site_A3": 23.58, "density_g_per_cm3": 6.007, "by_element": {"Zn": {"coordination": 4.0, "bond_A": 1.957, "bader_charge_e": 1.29, "born_charge_11_33_e": [2.07, 2.18], "shift_against_O_pm_per_MV_per_cm": 0.27, "shift_against_O_pm_per_percent_of_strain": 1.14}, "Cd": {"coordination": 4.0, "bond_A": 2.154, "bader_charge_e": 1.21, "born_charge_11_33_e": [2.18, 2.28], "shift_against_O_pm_per_MV_per_cm": 0.34, "shift_against_O_pm_per_percent_of_strain": 2.28}, "O": {"coordination": 3.9, "bond_A": 1.966, "bader_charge_e": -1.28, "born_charge_11_33_e": [-2.08, -2.19]}}, "mean_stress_in_the_plane_GPa": -4.2, "effective_polar_frequency_11_33_per_cm": [406, 405], "ions'_part_of_the_permittivity_33": {"linear": 4.71, "between fields of ±1 MV/cm": 4.71}, "with_the_ions_clamped": {"e33_C_per_m2": -0.72, "C33_GPa": 336}, "ions'_part_of_e33_C_per_m2": {"linear": 1.85, "between strains of ±0.5%": 1.85}}}}, "changes": {"from": "ZnO with Cd on 8.33% of the cation sites, as a (0001) film at 0% biaxial strain", "the wurtzite phase's static permittivity along c": {"r²SCAN+rVV10": -0.41, "r²SCAN": -0.42, "PBEsol": -0.38, "LDA": -0.36, "methods_agree_on_the_sign": "yes"}, "the wurtzite phase's e33, in C/m²": {"r²SCAN+rVV10": -0.25, "r²SCAN": -0.24, "PBEsol": -0.22, "LDA": -0.22, "methods_agree_on_the_sign": "yes"}, "the wurtzite phase's d33 with its plane clamped, in pm/V": {"r²SCAN+rVV10": -2.08, "r²SCAN": -1.99, "PBEsol": -1.94, "LDA": -1.8, "methods_agree_on_the_sign": "yes"}, "the wurtzite phase's thickness coupling kt², in %": {"r²SCAN+rVV10": -3.6, "r²SCAN": -3.4, "PBEsol": -2.9, "LDA": -3.0, "methods_agree_on_the_sign": "yes"}, "the wurtzite phase's C33, in GPa": {"r²SCAN+rVV10": 43, "r²SCAN": 40, "PBEsol": 39, "LDA": 43, "methods_agree_on_the_sign": "yes"}}, "r²SCAN+rVV10_structure_of_the_wurtzite_phase": {"cell_A": [[9.574, 0.0, 0.0], [0.0, 11.056, 0.0], [0.0, 0.0, 10.692]], "fractional_positions": {"Zn": "0.9986 0.0023 0.9998; 0.1651 0.2497 0.9988; 0.0017 0.1675 0.2512; 0.1629 0.4165 0.2457; 0.9959 0.0000 0.4995; 0.1621 0.2512 0.5011; 0.9999 0.1671 0.7487; 0.1611 0.4157 0.7556; 0.9978 0.5010 0.9998; 0.1639 0.7496 0.9999; 0.0013 0.6664 0.2502; 0.1637 0.9160 0.2440; 0.9953 0.4996 0.5007; 0.1611 0.7511 0.4989; 0.0012 0.6648 0.7485; 0.1607 0.9154 0.7550; 0.3323 0.9997 0.9995; 0.5011 0.2453 0.0043; 0.3297 0.1686 0.2464; 0.5018 0.4119 0.2442; 0.5052 0.2465 0.4939; 0.3306 0.1655 0.7534; 0.3294 0.5026 0.0067; 0.4996 0.7505 0.9941; 0.3308 0.6713 0.2472; 0.4997 0.9206 0.2442; 0.5012 0.7535 0.5062; 0.3289 0.6732 0.7536; 0.5031 0.9173 0.7544; 0.6685 0.0010 0.9995; 0.8333 0.2494 0.9994; 0.6699 0.1650 0.2496; 0.8370 0.4120 0.2498; 0.6721 0.9980 0.4993; 0.8338 0.2486 0.4995; 0.6687 0.1618 0.7484; 0.8375 0.4141 0.7507; 0.6707 0.5009 0.0002; 0.8356 0.7519 0.9950; 0.8368 0.9200 0.2488; 0.6741 0.4967 0.5021; 0.8374 0.7515 0.5045; 0.6696 0.6694 0.7487; 0.8357 0.9180 0.7500", "Cd": "0.3328 0.9999 0.5015; 0.5010 0.4116 0.7573; 0.3338 0.5008 0.4951; 0.6666 0.6695 0.2550", "O": "0.0005 0.0042 0.1823; 0.1645 0.2511 0.1816; 0.9992 0.1649 0.4349; 0.1496 0.4113 0.4273; 0.0004 0.0016 0.6835; 0.1670 0.2509 0.6856; 0.9995 0.1674 0.9322; 0.1656 0.4173 0.9391; 0.9976 0.5014 0.1829; 0.1640 0.7497 0.1822; 0.9977 0.6642 0.4342; 0.1506 0.9121 0.4262; 0.9999 0.4993 0.6840; 0.1637 0.7527 0.6829; 0.0003 0.6656 0.9318; 0.1644 0.9166 0.9383; 0.3304 0.0020 0.1846; 0.5014 0.2441 0.1868; 0.3307 0.1821 0.4283; 0.5179 0.4104 0.4283; 0.3310 0.9965 0.7031; 0.4993 0.2323 0.6766; 0.3330 0.1676 0.9369; 0.4982 0.4160 0.9583; 0.3332 0.5012 0.1924; 0.4875 0.7579 0.1752; 0.3339 0.6857 0.4296; 0.5156 0.9118 0.4264; 0.3190 0.5078 0.6958; 0.4990 0.7508 0.6900; 0.3311 0.6669 0.9369; 0.5012 0.9190 0.9373; 0.6693 0.9999 0.1825; 0.8353 0.2470 0.1829; 0.6714 0.1625 0.4331; 0.8350 0.4128 0.4329; 0.6681 0.9961 0.6831; 0.8326 0.2487 0.6839; 0.6669 0.1671 0.9324; 0.8341 0.4152 0.9337; 0.6709 0.4880 0.1814; 0.8477 0.7582 0.1769; 0.6681 0.6662 0.4559; 0.8346 0.9137 0.4324; 0.6804 0.5049 0.6841; 0.8371 0.7523 0.6879; 0.6678 0.6668 0.9344; 0.8339 0.9189 0.9328"}}, "notes_on_the_results": {"doubts": ["In PBEsol the wurtzite phase's gap is under 0.6 eV, where a functional's error in the gap can weigh heavily on the responses."]}, "run_times": ["one phase's search with PET-MAD, and its r²SCAN+rVV10 relaxations in our DFT code, 2 runs (96 atoms): 58 to 135 s each on 8 vCPUs (AMD EPYC).", "one phase's r²SCAN+rVV10 relaxations in our DFT code as a clamped film, with starts and steps from PET-MAD (96 atoms): 111 s on 8 vCPUs (Intel Xeon).", "r²SCAN+rVV10 relaxations and responses to fields and strains, for 1 phase, in our DFT code (96 atoms): 3,428 s on 16 vCPUs (AMD EPYC).", "the phases relaxed again in r²SCAN, in our DFT code, with steps from PET-MAD (96 atoms): 79 s on 8 vCPUs (Intel Xeon).", "r²SCAN relaxations and responses to fields and strains, for 1 phase, in our DFT code (96 atoms): 80 s on one H100.", "the phases relaxed again in PBEsol, in our DFT code, with steps from PET-MAD (96 atoms): 54 s on 8 vCPUs (AMD EPYC).", "PBEsol relaxations and responses to fields and strains, for 1 phase, in our DFT code (96 atoms): 1,899 s on 16 vCPUs (AMD EPYC).", "the phases relaxed again in LDA, in our DFT code, with steps from PET-MAD (96 atoms): 62 s on 8 vCPUs (AMD EPYC).", "LDA relaxations and responses to fields and strains, for 1 phase, in our DFT code (96 atoms): 2,316 s on 16 vCPUs (AMD EPYC).", "HSE06 single points in our DFT code, with a search for lower electronic states (96 atoms): 13 s on one H100."]}